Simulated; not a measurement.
{"formula": "Sr2NiPtO6", "space_group": "C2/m", "property": "magnetic ground state among collinear orders", "method": {"name": "r²SCAN+U (U = 2.4 eV on Ni)", "program": "dft", "known_error": "On oxides and halides with a U in our tests, it told rightly whether a magnet has a net moment or is an antiferromagnet in 158 of 184, missed measured ordered moments by 0.3 μB on average, and gave an order to 10 of 11 that really have none. Its competing phases and elements may have used any of our builds. Put on one zero, their energies agreed within 0.13 meV per atom in nine of ten, but about one magnetic run in fifty ended in another state."}, "notes": ["The moments are spins alone, and a site's is that within a sphere whose radius is about 0.4 of its atom's shortest bond.", "A label such as O2 counts that element's sites, in the structure's order.", "The values with spin–orbit coupling rest on a further run, with no atom moved and the spins started along c. All the others leave it out.", "The magnetic orders were compared without spin–orbit coupling, which is strong on Pt, and can change which is lowest."], "caution": "Some of these results are doubtful; see the notes after them.", "values": {"magnetic_order": "ferromagnetic", "kind_of_order_is_decided_in_this_method": false, "net_moment_μB_per_formula_unit": 4.0, "magnetisation_T": 0.38, "site_moments_μB": {"Ni": 1.72, "Pt": 0.64, "O2": 0.21, "O1": 0.21}, "spin_polarisation_at_fermi_level_percent": -100, "whole_band_gap_of_the_insulating_spin_eV": 2.46, "with_spin_orbit": {"sizes_of_spin_moments_μB": {"Ni": 1.71, "Pt": 0.52, "O": 0.17}, "net_spin_moment_μB_per_formula_unit": 3.56}, "without_it_on_the_same_k_points": {"sizes_of_spin_moments_μB": {"Ni": 1.71, "Pt": 0.64, "O": 0.21}, "net_spin_moment_μB_per_formula_unit": 4.0}, "list_of_orders": [{"order": "parallel spins", "energy_meV_per_magnetic_atom": 0}, {"order": "spins opposed in half of the Ni–Pt pairs at 3.91 Å, half at 3.96 Å and none of the Ni–Ni pairs at 5.54 Å", "energy_meV_per_magnetic_atom": 5.9}, {"order": "spins opposed in half of the Ni–Pt pairs at 3.91 Å, half at 3.96 Å and all of the Ni–Ni pairs at 5.54 Å", "energy_meV_per_magnetic_atom": 6.3}]}, "structure": {"cell": {"a": 9.639, "b": 5.543, "c": 5.65, "beta": 125.75}, "sites": [["Sr", "4i", 0.2508, 0, 0.747], ["Ni", "2a", 0, 0, 0], ["Pt", "2d", 0, 0.5, 0.5], ["O", "4i", 0.2547, 0, 0.191], ["O", "8j", 0.0337, 0.2539, 0.2913]], "relaxed_in": "r²SCAN+U (U = 2.4 eV on Ni)", "starting_structure": "a calculated one from the Open Quantum Materials Database"}, "ground_state": {"method": "r²SCAN+U", "program": "dft", "energy_above_hull_meV_per_atom": 42}, "notes_on_the_results": {"notes": ["By their coarse meshes of k-points, the list's energies can be several meV off.", "The polarisation is averaged over about 0.1 eV, and is negative since it favours the minority spin.", "The crystal's relaxation began in space group P-1 with 10 atoms in the primitive cell, and ended within 0.03 Å of the higher symmetry of space group C2/m.", "The magnetic order is undecided, since the lowest states are too close to rank with confidence. One of them has opposed spins and no net moment, and the values are for another. The pairs that O bridges at over 140° are Ni–O–Pt at 3.91 Å (159°) and 3.96 Å (165°).", "This is the lowest state found from 11 collinear starts. The list's distances and energies, per Ni or Pt atom, are from rougher runs with fewer k-points, on the structure relaxed from parallel spins. With the two compared states relaxed and with the full k-points, the best other state (spins opposed in half of the Ni–Pt pairs at 3.91 Å, half at 3.96 Å and all of Ni–Ni at 5.54 Å) lies 1.0 meV per Ni or Pt atom higher. The list leaves out further states, from +7.3 up.", "The best other state, which lay at +6.3 meV per Ni or Pt atom in the rougher runs, has relaxed into a structure that differs from the ground state's by a strain of up to 1.9% and shifts of up to 0.37 Å. A start with parallel spins that is relaxed from there reaches no clearly lower form.", "The electrons with a U may settle in several states, and this is the lowest that a search found in this cell.", "It is a half-metal, with its gap in the majority spin.", "The crystal comes out as a metal with its U, which suits insulators: a U favours moments, and an order of charges or orbitals that would open a gap can be missed."]}}